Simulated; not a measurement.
{"formula": "LiNbO3", "space_group": "R-3", "property": "lattice thermal conductivity", "of": {"temperature_K": 600}, "method": {"name": "the phonons' Boltzmann equation with three-phonon, four-phonon and isotope scattering, and wave-like tunnelling between branches, on forces from r²SCAN", "program": "The DFT code, phono3py 4.13 and FourPhonon 1.3, with our own scripts for the force constants", "known_error": "In our tests near 300 K, some in PBEsol, crystals that were too anharmonic for this method or had imaginary modes came out at 0.3 to 4 times the measured value."}, "notes": ["Wavevectors q are in the reciprocal axes of the conventional cell.", "The remaining notes are on the crystal's structure and ground state.", "A real form can lie above another if it is made at high pressure or temperature. DFT can also misrank two forms, as r²SCAN puts rutile above anatase, and hcp Co above bcc.", "In a wide-gap oxide of Ti, V, Nb, Ta, Mo or W, the gap in r²SCAN is typically 0 to 15% below the measured edge of absorption, by our tests."], "caution": "Some of these results are doubtful; see the notes after them.", "values": {"conductivity_W_per_m_K": null}, "structure": {"cell": {"a": 5.209, "c": 14.218}, "sites": [["Li", "6c", 0, 0, 0.1432], ["Nb", "6c", 0, 0, 0.3562], ["O", "18f", 0.0289, 0.3173, 0.2556]], "relaxed_in": "r²SCAN", "starting_structure": "a measured one from the Crystallography Open Database"}, "ground_state": {"method": "r²SCAN", "program": "dft", "energy_above_hull_meV_per_atom": 31, "magnetic_order": "none"}, "notes_on_the_results": {"notes": ["The conductivity isn't settled, since at 600 K the calculated widths of its phonons are on average 21.6% of their frequencies, counting none as over 100%, and we trust this perturbation theory only up to 8%. Without four-phonon scattering, whose calculated rates are unsure once they are so high, the mean width would be 7.7%. The fitted force constants give no imaginary phonon.", "The solution itself came to 1.82 W/(m K), as a mean over directions. That and the figures below may be far off, and count as no values. In our tests, crystals that were too anharmonic mostly came out at 0.4 to 0.9 times their measured conductivities, but CuI at 4 times. The force constants were fitted to the forces in 142 randomly displaced supercells, with Born charges found by perturbation theory with r²SCAN.", "By direction, the solution came to 1.99 W/(m K) in the plane of a and b, and 1.47 along c.", "The heat capacity is 3.43 MJ/(m³ K). In displacements as large as classical thermal motion's, the cubic forces are 21% of the harmonic ones. The strongest bonds set that figure, which says little of a loosely held atom. Over all the modes, most of which carry little heat, the phonons' widths are on average 21.6% of their frequencies, and would be 7.7% without four-phonon scattering. Four-phonon collisions make 24% of the scattering of those that carry the heat.", "Half of the heat is carried by phonons below 82 cm⁻¹, and nine tenths below 512, in a spectrum that reaches 824. Half is carried by free paths of over 3.5 nm, in modes that hold 1.2% of the heat capacity. Half is carried by phonons that are faster than 3.5 km/s, and half by those that live longer than 0.97 ps. These medians follow whichever modes still carry the heat, so more scattering can raise them.", "By frequency, in steps of 100 cm⁻¹ from zero, the shares of the heat are 62, 17, 3, 4, 3, 3 and 4%, with 4% above 700. By branch, counted from the lowest at each wavevector, the first 6 carry 12, 37, 27, 3, 0 and 0%, and the other 24 together 20%.", "These are the 8 modes with the largest shares of the heat on this mesh of 1,089 wavevectors, each with its number of equivalent wavevectors, its frequency, speed and lifetime, and their joint share: branch 3 at q = (1/11, 0, 0), ×6, 48 cm⁻¹, 6.9 km/s, 3.4 ps, 5.2%; branch 2 at q = (1/11, 0, 0), ×6, 24 cm⁻¹, 3.6 km/s, 9.8 ps, 4.0%; branch 2 at q = (0, 1/11, 1/3), ×6, 41 cm⁻¹, 3.9 km/s, 6.5 ps, 3.3%; branch 2 at q = (1/11, 0, 1/3), ×6, 40 cm⁻¹, 4.0 km/s, 6.0 ps, 3.2%; branch 3 at q = (1/11, 0, 1/3), ×6, 54 cm⁻¹, 6.0 km/s, 1.6 ps, 1.8%; branch 3 at q = (0, 0, 1/3), ×2, 41 cm⁻¹, 5.1 km/s, 4.5 ps, 1.8%; branch 3 at q = (1/11, 1/11, 0), ×6, 80 cm⁻¹, 6.3 km/s, 1.5 ps, 1.6%; branch 3 at q = (0, 1/11, 1/3), ×6, 51 cm⁻¹, 5.6 km/s, 1.4 ps, 1.5%. The modes nearest Γ also stand for the longer waves that the mesh misses, so their shares, and those of the lowest frequencies, depend on the mesh. The four-phonon rates are sampled at random, so the lifetime and share of a mode that is scattered mostly that way can be far off.", "It would be 24% higher without four-phonon scattering, the same with one isotope of each element, and the same by relaxation times, which treat every collision as resisting the flow. Tunnelling between modes gives 44% of it, or 0.79 W/(m K), which is left out of the shares of the heat above. Our own correction for the longest sound waves, which phono3py's mesh samples poorly, gives 6% of the conductivity. In grains of 100 nm, whose walls scatter every phonon, it is 1.74 W/(m K), or 96% as much. Of the heat in those grains, tunnelling aside, half is carried below 85 cm⁻¹ and nine tenths below 528, and the lowest three branches carry 75%. With the bulk crystal's tunnelling, the conductivity within such a grain is 1.92 W/(m K) along a, 1.92 along b and 1.40 along c. Tunnelling isn't calculated again for the mean values without four-phonon scattering, with one isotope of each element and in grains, but is held at 0.79 W/(m K).", "By the fitted force constants, the lowest optical mode at Γ is 174 cm⁻¹, moving the atoms mostly along c, with 89% of its kinetic energy on Nb; and the lowest mode of the waves that double the cell, at q = (0, 0, 3/2), is 51 cm⁻¹, moving the atoms mostly perpendicular to c, with 69% of its kinetic energy on Nb and 30% on O.", "At 600 K its phonons are strongly damped. Heat then also shifts their frequencies, which is left out, and can change the value by a third or more.", "A separate calculation of its harmonic spectrum, by frozen waves, found no imaginary mode at its own wavevectors.", "The remaining notes are on the crystal's structure and ground state.", "The crystal lies 31 meV per atom above another structure of this formula, a measured one (COD 2101175) in space group R3c."]}, "run_times": {"this_property": ["Drawing of randomly displaced supercells: 2 s on 4 vCPUs (Intel Xeon).", "r²SCAN single point, 144 runs: from 7 s (30 atoms, 12 k-points) to 24 s (50 atoms, 2×2×2 k-mesh) on 4 vCPUs (AMD EPYC), summing to 37 min.", "r²SCAN single point, 2 runs (50 atoms, 12 k-points): 8 to 9 s each on 16 vCPUs (AMD EPYC).", "r²SCAN DFPT permittivity and Born charges with their ground state (10 atoms, 98 k-points, further k-points of its own for the field's response): 5 s on 16 vCPUs (AMD EPYC).", "phono3py and FourPhonon, phonon Boltzmann transport with three-phonon scattering and randomly sampled four-phonon processes, after a fit of force constants to given forces (10 atoms, 1,089 three-phonon q-points): 4.2 min on 16 vCPUs (AMD EPYC).", "Together these used 3.7 vCPU-hours."]}}